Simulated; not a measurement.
{"formula": "Na2Pb(OH)6", "space_group": "R-3", "property": "spin–orbit splittings at the band edges", "method": {"name": "r²SCAN with spin–orbit coupling", "program": "dft", "known_error": "In our tests on 11 semiconductors with no atom heavier than tellurium, r²SCAN's split-off energies were typically 5% under the measured ones (in Carrier and Wei, arXiv:cond-mat/0403409), while its gaps are usually too narrow, and its spin splittings have had only one test against measurement (Sakano et al., arXiv:1205.3005)."}, "notes": ["The bands, and so the gap, were made self-consistent with spin–orbit coupling, with no atom moved.", "The crystal has an inversion, which with time reversal keeps every level twofold, so no band's spins are split.", "Coordinates of k are in the reciprocal axes of the conventional cell.", "The remaining notes are on the crystal's structure and ground state.", "The gap in r²SCAN+rVV10 is typically 20 to 30% too narrow, by our tests."], "structure": {"cell": {"a": 5.957, "c": 14.011}, "sites": [["Na", "6c", 0, 0, 0.3324], ["Pb", "3a", 0, 0, 0], ["O", "18f", 0.002, 0.3101, 0.0836], ["H", "18f", 0.0419, 0.2874, 0.1486]], "relaxed_in": "r²SCAN+rVV10", "starting_structure": "a calculated one, made by putting other elements into a structure from the Materials Project or the Crystallography Open Database and relaxing it with the learned potential PET-OMat"}, "values": {"r²SCAN_gap_without_the_coupling_eV": 2.9, "r²SCAN_gap_with_the_coupling_eV": 2.92, "valence_top_at": "zone-boundary point k = (0, 0.5, 1)", "conduction_bottom_at": "Γ", "valence_spin_splitting_meV": 0, "valence_spin_splitting_coefficient_α_eV_Å": 0, "conduction_spin_splitting_meV": 0, "conduction_spin_splitting_coefficient_α_eV_Å": 0}, "ground_state": {"method": "r²SCAN+rVV10", "program": "dft", "energy_above_hull_meV_per_atom": 0, "magnetic_order": "none"}, "notes_on_the_results": {"notes": ["Without the coupling, neither edge is a threefold level that lies clear of the other bands, so no split-off energy is given."]}, "run_times": {"this_property": ["r²SCAN single point, 2 runs (15 atoms): 7 s (4×4×4 k-mesh) and 9 s (7×7×7 k-mesh) on 4 vCPUs (Intel Xeon).", "r²SCAN single point with band energies, 2 runs (15 atoms, 4×4×4 k-mesh): 10 s (bands at 81 k-points) and 10 s (bands at 40 k-points) on 4 vCPUs (Intel Xeon).", "r²SCAN+SOC single point with band energies (15 atoms, 4×4×4 k-mesh, with a search for the band edges over many further k-points): 8 s on 16 vCPUs (Intel Xeon).", "Together these used 4.5 vCPU-minutes."]}}